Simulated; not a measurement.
{"formula": "Rb4TlSbCl12", "space_group": "P4/mmm", "property": "electric field gradients and quadrupole couplings", "method": {"name": "r²SCAN+rVV10", "program": "dft", "known_error": "In our tests on 74 crystals, 83 quadrupole couplings of various elements lay typically 10% from the measured ones, and within 25% four times in five, though small ones can be far off."}, "notes": ["The gradients are for atoms at rest. Vzz is the tensor's principal value of largest size. A coupling is the size of eQVzz/h, for the isotope's tabulated quadrupole moment Q (Stone, IAEA, INDC(NDS)-0833, 2021). A site's number counts its element's sites in the structure's order.", "Spin–orbit coupling is left out, which can move the gradients at and beside Tl and Sb. In our tests it moved some heavy elements' by next to nothing, and Bi's in Bi₂Se₃ by over half.", "We haven't compared a gradient at Tl with measurement, so the known error doesn't cover it."], "caution": "The crystal's structure or ground state is in some doubt; see the notes after the results.", "values": {"sites": {"Rb": {"Vzz_1e21_V_per_m2": -1.06, "asymmetry": 0.16, "isotope": "87Rb", "quadrupole_coupling_size_MHz": 3.42, "highest_NQR_line_MHz": 1.72}, "Tl": {"Vzz_1e21_V_per_m2": 3.45, "asymmetry": 0.0}, "Sb": {"Vzz_1e21_V_per_m2": -0.89, "asymmetry": 0.0, "isotope": "121Sb", "quadrupole_coupling_size_MHz": 11.7, "highest_NQR_line_MHz": 3.5}, "Cl1": {"Vzz_1e21_V_per_m2": 11.3, "asymmetry": 0.0, "Vzz_axis": "along c (towards a neighbouring Tl)", "isotope": "35Cl", "quadrupole_coupling_size_MHz": 22.3, "highest_NQR_line_MHz": 11.1}, "Cl2": {"Vzz_1e21_V_per_m2": 23.5, "asymmetry": 0.0, "Vzz_axis": "along c (towards a neighbouring Sb)", "isotope": "35Cl", "quadrupole_coupling_size_MHz": 46.5, "highest_NQR_line_MHz": 23.2}, "Cl3": {"Vzz_1e21_V_per_m2": 11.6, "asymmetry": 0.04, "Vzz_axis": "at right angles to c (towards a neighbouring Tl)", "isotope": "35Cl", "quadrupole_coupling_size_MHz": 23.0, "highest_NQR_line_MHz": 11.5}, "Cl4": {"Vzz_1e21_V_per_m2": 23.3, "asymmetry": 0.03, "Vzz_axis": "at right angles to c (towards a neighbouring Sb)", "isotope": "35Cl", "quadrupole_coupling_size_MHz": 45.9, "highest_NQR_line_MHz": 23.0}}}, "structure": {"cell": {"a": 7.163, "c": 9.98}, "sites": [["Rb", "4i", 0, 0.5, 0.225], ["Tl", "1a", 0, 0, 0], ["Sb", "1d", 0.5, 0.5, 0.5], ["Cl", "2g", 0, 0, 0.2618], ["Cl", "2h", 0.5, 0.5, 0.2608], ["Cl", "4j", 0.2547, 0.2547, 0], ["Cl", "4k", 0.2637, 0.2637, 0.5]], "relaxed_in": "r²SCAN+rVV10", "starting_structure": "a calculated one from the Materials Project"}, "ground_state": {"method": "r²SCAN+rVV10", "program": "dft", "energy_above_hull_meV_per_atom": 0, "magnetic_order": "none"}, "notes_on_the_results": {"notes": ["By Löwdin's projections, Cl2's p orbital along the axis of Vzz holds 1.51 electrons, and the two across it 1.94 each on average; Cl3's p orbital along the axis of Vzz holds 1.70 electrons, and the two across it 1.94 each on average; Cl4's p orbital along the axis of Vzz holds 1.52 electrons, and the two across it 1.94 each on average. These counts move charge from anions to cations, so they compare only between sites with like neighbours, and to about 0.03 electron. In our tests such counts followed large changes of a gradient, but not always those of about 10%.", "The remaining notes are on the crystal's structure and ground state.", "At its size, the gap in r²SCAN+rVV10 is typically 20 to 40% too narrow, by our tests, and can be under half the real one."]}, "run_times": {"this_property": ["r²SCAN+rVV10 single point with electric field gradients (18 atoms, 72 k-points): 39 s on 4 vCPUs (Intel Xeon).", "r²SCAN+rVV10 single point (18 atoms, 72 k-points): 50 s on 4 vCPUs (Intel Xeon).", "Together these used 5.9 vCPU-minutes."]}}